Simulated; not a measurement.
{"formula": "Zr6TiRh5", "space_group": "Immm", "property": "magnetic ground state among collinear orders", "method": {"name": "r²SCAN", "program": "dft", "known_error": "On metals with no moment on V to Ni or in an f shell in our tests, it told rightly whether a magnet has a net moment or is an antiferromagnet in 4 of 7, gave moments to 7 of 18 that have no magnetic order, and made weak magnets' moments several times too large. Its competing phases and elements may have used any of our builds. Put on one zero, their energies agreed within 0.13 meV per atom in nine of ten, but about one magnetic run in fifty ended in another state."}, "notes": ["The moments are spins alone, and a site's is that within a sphere whose radius is about 0.4 of its atom's shortest bond.", "A label such as Zr1 counts that element's sites, in the structure's order.", "r²SCAN can give a metal moments that are too large, or that the real one lacks, and can choose the wrong order."], "caution": "Some of these results are doubtful; see the notes after them.", "structure": {"cell": {"a": 4.636, "b": 6.659, "c": 13.981}, "sites": [["Zr", "4g", 0, 0.2582, 0], ["Zr", "8l", 0, 0.246, 0.3312], ["Ti", "2b", 0, 0.5, 0.5], ["Rh", "2c", 0.5, 0.5, 0], ["Rh", "4i", 0, 0, 0.1581], ["Rh", "4j", 0.5, 0, 0.3271]], "relaxed_in": "r²SCAN", "starting_structure": "a calculated one from the Alexandria database"}, "values": {"magnetic_order": "ferromagnetic", "kind_of_order_is_decided_in_this_method": true, "net_moment_μB_per_formula_unit": 2.63, "magnetisation_T": 0.14, "site_moments_μB": {"Zr1": 0.1, "Zr2": 0.04, "Ti": 1.38, "Rh1": 0.09, "Rh2": 0.05, "Rh3": 0.09}, "spin_polarisation_at_fermi_level_percent": -4, "list_of_orders": [{"order": "parallel spins", "energy_meV_per_magnetic_atom": 0}, {"order": "spins opposed in none of the Ti–Ti pairs at 4.64 Å, half at 6.66 Å and 1/4 at 8.08 Å", "energy_meV_per_magnetic_atom": 3.2}, {"order": "spins opposed in none of the Ti–Ti pairs at 4.64 Å, all at 6.66 Å and half at 8.08 Å", "energy_meV_per_magnetic_atom": 16.3}, {"order": "spins opposed in none of the Ti–Ti pairs at 4.64 Å, none at 6.66 Å and all at 8.08 Å", "energy_meV_per_magnetic_atom": 18.8}, {"order": "spins opposed in all of the Ti–Ti pairs at 4.64 Å, all at 6.66 Å and half at 8.08 Å", "energy_meV_per_magnetic_atom": 39}]}, "ground_state": {"method": "r²SCAN", "program": "dft", "energy_above_hull_meV_per_atom": 77}, "notes_on_the_results": {"notes": ["By their coarse meshes of k-points, the list's energies can be several meV off.", "The polarisation is averaged over about 0.1 eV, and is negative since it favours the minority spin.", "This is the lowest state found from seven collinear starts. The list's distances and energies, per Ti, are from rougher runs with fewer k-points, on the structure relaxed from parallel spins. With the two compared states relaxed and with the full k-points, the best other state (spins opposed in none of the pairs at 4.64 Å, all at 6.66 Å and half at 8.08 Å) lies 5.3 meV per Ti higher. The list leaves out further states, from +47 up."]}}